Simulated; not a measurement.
{"film": "MoSi2", "face": "tetragonal MoSi₂(110)", "precursor": "MoF5", "co_reactants": ["SiHCl3", "H2"], "about": "A calculated cycle of thermal atomic layer deposition (ALD), in growth on one face of the film itself, so it says nothing of nucleation on another material. Its values are calculated, and use a measurement only where they say so. The precursor and the process may never have been tried, and volatility wasn't calculated. * marks an adsorbed species, (g) a gas and (s) a solid. Formulas show which atoms are joined, and no multiple bonds.", "caveat": "In rev-vdW-DF2's tests of this slab with Cl, CO and an adatom, a finer k-mesh than the energies' moved an energy of adsorption by up to 0.005 eV (0.2%), a wider cell (where the site was the same) by 0.007 eV (0.3%), and more held layers by 0.04 eV (2.1%), where the percentages are of those energies' mean size. The film is taken to be this form of the crystal, though it may grow in another, or be amorphous.", "series": ["Thermal ALD on tetragonal MoSi₂(110) with SiHCl3 and then H2, in which the metal's precursor changes", "Thermal ALD on tetragonal MoSi₂(110) from MoF5, in which the co-reactant changes", "Thermal ALD from MoF5 and SiHCl3 and then H2, in which the film or its face changes"], "conditions": "MoF5 at 10 Pa for 2 s, then SiHCl3 at 100 Pa for 10 s, then H2 at 100 Pa for 10 s, each followed by 5 s in vacuum. Single MoF5 units are in equilibrium with larger molecules, which are taken to land as such units with no barrier.", "method": {"slab": "The slab was cut from the crystal at rev-vdW-DF2's lattice (a = 3.215, c = 7.867 Å), and is 6.8 Å thick, with its lowest 50% of atoms held and Mo and Si outermost. In rev-vdW-DF2 its surface energy is 8% above that of the lowest face that was tried, (112), at chemical potentials midway between those of the film's equilibria with its two neighbouring solids.", "dft": "Plane-wave PAW DFT in our DFT code. Each adsorbed fragment and each step was calculated alone on a slab about 11 to 14 Å wide. Learned potentials proposed poses and paths, and rev-vdW-DF2 gave the structures and the adsorbates' harmonic vibrations. r²SCAN+rVV10, optB88-vdW and RPBE are single points on those. optB88-vdW is close kin to rev-vdW-DF2, so their agreement shows little. RPBE has no dispersion, and can leave a molecule unbound on those structures, which acts as a false barrier to its landing, so its kinetics means little for bulky precursors.", "network": "The steps were listed by rule: the loss of each ligand, the scissions of small fragments, chosen transfers of H and of ligands, and the ways to volatile products. A step outside that list may be faster. A metal complex or silane that any of our cycles doses is taken only in the pose in which it lands, even where a step makes it on the face. Some have a form that is lower by 0.2 to about 2 eV, so such a step can be far too slow.", "rates": "Harmonic transition-state theory, on the adsorbates' own modes less a saddle's lowest, with those under 50 cm⁻¹ raised to that, and ideal gases with their full entropy. There's no tunnelling, and equivalent paths count once. Diffusion and a molecule's landing in its adsorbed state are assumed to have no barrier. An atom joins or leaves a solid, with no barrier, as a bare adatom. On a flat face a lone one usually lies well above the solid, so the last ligand may leave more easily at a real step or island. A metal atom can also do so with one of the face's O, as at a kink, and in a further run with one halogen. Either can give etching, which may or may not be real. Where DFT's layers of a compound film's own elements, or of Al or Zn, gather into islands, atoms also pass straight between those and the solids, which can speed etching as well as growth, though a step's values are a lone adatom's. Other atoms first have to leave theirs.", "simulation": "Our own mean-field rate equations, with 15 sites a nm² and nothing fitted to measurements, ran from the clean face for up to 100 cycles. Residues can go on building up for thousands, so even a growth that isn't marked as still changing may later fall, or stop. By-products never return, one with a metal, Si or B but no C or H leaves no faster than its vapour pressure in that functional allows (where it isn't also a reactant, and the calculated solids and 100 Pa of O2 can make it up; RPBE's is often many powers of ten above the others', and can give false etching), and the face keeps its structure. In a cycle, residues stay on top and block the face, and a solid that their chemical potentials favour is only noted. The precursor was also run by itself, on the steps that all its cycles on this face share, and once more with its metal's carbides, nitrides, oxides and phosphides free to grow and one atomic layer of the film within reach. Any carbon of its own can also become graphite, with no barrier, in a third such run, and in no other. In those three its own O, and its N except on a nitride, are crowded as its other fragments are. No other solid has a surface of its own, so the model can miss the growth of an oxide that ends a real window. The cycles ended sooner only where they repeated exactly, or were very slow to integrate. Any others are marked as still changing if their deposit varied by over 5% plus 0.005 atoms a nm² in the last 30, unless they swing. A swing's mean can depend on the time steps. The metal and each calculated compound of the film's two elements can grow, with no barrier to nucleation or to mixing, though a bare metal atom reaches a compound only through its pure solid, and one atomic layer of the earlier film can react in each cycle, or in the whole of a reactant's run by itself. Many windows rest on that depth. Si or B that nothing takes up stays adsorbed, so its dose limits itself by assumption. Bare foreign adatoms that are under 1e-20 a site name no solid, unless the face also holds islands of them, or bare carbon chains.", "crowding": "A fragment's binding weakens as in DFT's layers of it, or of one with the same two or more atoms other than H, and steeply beyond the densest, which a small cell can make too sharp for a large ligand. Any other, and NH3, is raised by the layer's spreading pressure times its van der Waals footprint, and if it's volatile by at most its binding. Any attraction in DFT's layers is left out, unless single atoms gather into islands. A gas with a calculated vapour pressure counts as volatile above 1e-4 Pa, a sharp switch that can itself start or stop the growth. Only this cycle's own layers lend their curves, so another cycle on this face may crowd the same fragment differently. A molecule that may lie on top of the layer takes almost no room, so one that evaporates slowly can pile up past a layer. A metal complex's saddle is raised as its reactants are, and any other by the mean of its two sides. There are no hydrogen bonds between unlike species, so NH3 and H2O are hindered too much. In 5678 of our rev-vdW-DF2 calculations of a fragment or a saddle in a layer of another, made after this rule was chosen, the mean rise was 0.52 eV, and 0.80 eV by this rule, whose mean error was 0.50 eV (77% of the rises' mean size). 40% of those layers were of O, CO, Cl or F, and 75% on pure metals. A full layer can jam, since a step's products need their whole size in it, which can give a false lack of growth. Growth can be very sensitive to those sizes: making one residue 7% smaller cut one cycle's a hundredfold, and giving fragments that differ only in H their own sizes, in place of one, moved some onsets by over 200 K, in several functionals alike. The model also assumes that H crowds only H, that bare metal atoms crowd only each other, that a co-reactant's own O, N, halogen, Si, B, Al or Zn species crowd only each other (but for O beside a halide or oxide precursor), and that all the rest crowd each other. In DFT's layers those groups do crowd each other. The assumption stands in for a real layer's defects and for reactions on top of it, so the groups' amounts can add up to more than a real face holds. One further run has a single group."}, "checks_against_measurements": ["This model missed our pass mark against published processes (70% of each outcome right, and temperatures within 50 K, better than guessing their median and 75% in order). So did an earlier version, whose cases guided its changes. It ran at its own doses, on flat faces, and is fitted to no case, but wasn't built blind to any. Growth counted, self-limited or not, at any temperature that the paper tried, unless one foreign solid stayed favoured. The figures are rev-vdW-DF2's. Its new cases are too few for a pass. Of 6 processes that grew the metal, it grew it in 3, but all of those are just old cases with one more dose. In 6 that grew an oxide or a nitride, it grew no metal, but nothing else either. For 7 precursors, its temperatures of decomposition were a mean 219 K from the published ones (42% of the absolute temperature; +162 K with its sign), or 120 K (23%; +40 K) if their carbon can become graphite, against 85 K for guessing their median. Many of the published ones are only upper bounds, and one is disputed. On the old cases, which are no test of the changes, it grew the metal in 19 of the 24 that did (RPBE in 4, and rev-vdW-DF2 in 2 if every adsorbate crowds every other), and wrongly in 3 of the 11 that didn't. It was off by 78 K (16%; +58 K) in 18 lowest reported temperatures of growth, against 47 K for guessing, and by 267 K (50%; +255 K) in 8 of decomposition, or 126 K (24%; +37 K) with graphite, against 86 K. Temperatures outside 50 to 650 °C count as those ends, and without graphite 9 of the 15 precursors didn't decompose below 650 °C. Most of the processes that grew the metal burn the ligands of Ru, Rh or Ir, and none confirms the model's growth from a chloride, or of a silicide or an aluminide.", "The model also missed our pass mark on published processes for Co, Cu, Ni, Pt, W and four nitrides, with no silicide or aluminide among them. They were listed beforehand, but the model was then changed after runs on closely related cycles, and a few weren't calculated. In rev-vdW-DF2 it grew the metal in 13 of 15 that did (7 if every adsorbate crowds every other, and 4 in RPBE), though two of those were only a Cu precursor's own decomposition. The count stayed at 13 until more of nitrogen's steps were added, which made it 14, but that came after these results had been seen, so the gain is no test. It grew the metal in just 2 of 12 more that had been set aside as poorer tests. It grew a conducting nitride in 2 of 10 that did, and only from 450 °C. Of 28 that gave an oxide, another nitride or nothing, it wrongly grew the conductor in 11 (4 with that crowding), and nothing in 14. With O₂ or O₃ as the only co-reactant, all 12 processes of Co, Cu, Ni and W really gave oxides, but it gave the metal in 7. It was off by a mean 122 K (23% of the absolute temperature; +89 K with its sign) in 11 lowest reported temperatures of growth, most of all on the nitrides, against 79 K for guessing their median. In 11 temperatures of decomposition, many only bounds and none on Cu or Ni, it was off by 264 K (51%; +264 K), or 135 K (26%; +84 K) with graphite, against 66 K. Those figures count as 650 °C the 2 that didn't grow below that, and the 7 that didn't decompose (1 with graphite).", "Against the tabulated enthalpies of 26 whole reactions of 12 precursors (halides, carbonyls and RuO₄), for each molecule of precursor, the mean absolute error was 1.57 eV (47% of the mean size) in rev-vdW-DF2, 1.59 (47%) in r²SCAN+rVV10, 1.94 (57%) in optB88-vdW and 1.76 (52%) in RPBE. Every one was too far uphill in every method, so the methods' spread doesn't show this error. VASP repeated three of them in all but RPBE, and was a further 0.05 to 0.36 eV uphill (2% to 13% of the error). In rev-vdW-DF2, 93 differences between them of over 0.3 eV (5.1 on average) were 15% off, and 95% had the right sign. So rev-vdW-DF2 missed our pass mark (0.5 eV and 15%). For 3 that burn two precursors' ligands, the mean absolute error was 5.53 eV (8.9% of the mean size) in rev-vdW-DF2, 4.46 (7.1%) in r²SCAN+rVV10, 5.67 (9.1%) in optB88-vdW and 4.88 (7.8%) in RPBE. So rev-vdW-DF2 missed our pass mark (the same).", "Against 15 barriers of small molecules on Ru, Rh, Ir and NiAl, derived from measurements (three are those of functionals that match molecular beams, one of them RPBE), the mean absolute error was 0.41 eV (46% of the mean size) in rev-vdW-DF2, 0.50 (55%) in r²SCAN+rVV10, 0.35 (39%) in optB88-vdW and 0.16 (18%) in RPBE. On average rev-vdW-DF2 put the 7 from the gas 0.56 eV (77%) too low, the 5 splittings on the surface 0.29 eV (31%) too low and the 3 recombinations 0.28 eV (22%) too high. In rev-vdW-DF2, 29 differences between them of over 0.2 eV (0.87 on average) were 58% off, and 86% had the right sign. So rev-vdW-DF2 missed our pass mark (0.2 eV and 25%, with differences under 50% off and 85% right in sign). RPBE met it. Trends between faces are barely tested. No measured case had a halogen, a precursor or a large ligand, or was on Mo or a silicide.", "Against 9 binding energies of H, O and small molecules on Ru, Rh and Ir, derived from measurements, the mean absolute error was 0.33 eV (29% of the mean size) in rev-vdW-DF2, 0.49 (43%) in r²SCAN+rVV10, 0.33 (29%) in optB88-vdW and 0.29 (25%) in RPBE. In rev-vdW-DF2, all of them were too strong. RPBE's error is mostly that of NH₃ and two alkanes, which it binds too weakly or not at all. In rev-vdW-DF2, 7 differences between them of over 0.2 eV (0.61 on average) were 25% off, and 100% had the right sign. So rev-vdW-DF2 missed our pass mark (0.2 eV and 25%, with differences under 50% off and 85% right in sign). Trends between faces are barely tested. No measured case had a halogen, a precursor or a large ligand, or was on Mo or a compound."], "this_network": {"fragments": 50, "steps": {"with a saddle": 62, "with no saddle on their lowest proposed path": 3, "with an estimated top": 4, "dropped, since a fragment of theirs falls apart by itself": 2}, "layers": 9}, "how_steps_are_given": "Each functional's list is the reaction energy and the barrier (electronic, in eV), and log10 of the rate constant per second at 200, 300 and 400 °C. All are for the bare face, and count from reactants that lie apart, so crowding changes them. A rate is the constant times each reactant's coverage, and a landing's is for one site at its dose's pressure. The bonds and the prefactor are rev-vdW-DF2's, and the prefactor goes with the electronic barrier at 300 °C. The lists of fastest steps rank only scissions, chosen transfers and desorption, and not additions or most other reverse steps, which may be faster.", "cycle": {"simulation": "rev-vdW-DF2's at 225 °C", "outcome": "self-limited growth; a dose converts or removes nearly all of the main solid within reach, so the amounts may depend on that assumed depth", "its last cycle's balance for each Mo atom, to two figures, without traces but with side reactions, which an endless supply of gas can make huge": "100 MoF5(g) + 270 SiHCl3(g) → MoSi2(s) + 40 MoF6(g) + 60 MoF4(g) + 140 SiCl4(g) + 2.1 SiCl3F(g) + 4.9 SiF4(g) + 0.59 SiHF3(g) + 0.082 SiH2Cl2(g) + 120 SiCl2(g) + 0.61 SiF2(g) + 140 H2(g) + 0.21 HCl(g)", "doubt": "For its gases to leave at 225 °C, the model's crowding has to weaken their binding: MoF4's by at least 2.0 eV. On a real face they may stay, or react in another way.", "route": "One closed route along that cycle's net flows, for one unit of MoSi2. Others run beside it, so its net reaction needn't be the balance. On balance this route takes up no H2.", "net": {"reaction": "MoF5(g) + 13 SiHCl3(g) → MoSi2(s) + 27/4 SiCl4(g) + 4 SiCl3F(g) + 1/4 SiF4(g) + 13/2 H2(g)", "electronic energy, and free energy at 200, 300 and 400 °C with each gas at 1 bar, in eV": {"rev-vdW-DF2": [-6.88, -7.87, -8.02, -8.19], "r²SCAN+rVV10": [-7.29, -8.27, -8.43, -8.59], "optB88-vdW": [-6.28, -7.27, -7.42, -7.59], "RPBE": [-5.48, -6.46, -6.62, -6.78]}, "agreement": "The functionals agree on the sign at 300 °C, where they differ by up to 1.81 eV, or 24% of its mean size.", "by_other_methods": {"about": "Enthalpy at 298 K, partly from measurement. The gases and the solid's free atoms are in each method, in Gaussians, with rev-vdW-DF2's vibrations. The atoms condense by their elements' measured enthalpies of sublimation (CRC Handbook, 2000), and a compound forms from its elements in rev-vdW-DF2. It has no spin–orbit coupling, whose lowering of a heavy atom would put deposition further downhill. No rate or simulation uses it. Against the tabulated enthalpies of 12 reductions of gaseous halides and oxides by H₂, the mean absolute error was 0.46 eV (20% of the mean size) in ωB97M-V, 0.55 (23%) in ωB97M(2) and 0.35 (15%) in CCSD(T). So ωB97M-V missed our pass mark (0.5 eV and 15%). On the 26 reactions by which the slabs' methods were checked, the mean absolute error was 0.72 eV (21% of the mean size) in ωB97M-V, 0.85 (25%) in ωB97M(2) and 0.32 (9.4%) in CCSD(T). On the 3 that burn ligands, the mean absolute error was 1.68 eV (2.7% of the mean size) in ωB97M-V, 1.68 (2.7%) in ωB97M(2) and 0.32 (2.1%) in CCSD(T) (on the 1 that gave a value). No scored case had Rh or Ir.", "enthalpy_at_25_°C_eV": {"CCSD(T)": -9.31, "ωB97M-V": -8.53, "ωB97M(2)": -8.36}}}, "doses": [{"dose": "MoF5", "sum": "3/20 MoSi2(s) + MoF5(g) → 1/20 Mo3Si(s) + MoF4* + 1/4 SiF4(g)", "steps": [{"step": "MoF5(g) → MoF5*", "rev-vdW-DF2": [-3.5, 0.0, 3.8, 3.7, 3.7], "r²SCAN+rVV10": [-3.69, 0.0, 3.6, 3.7, 3.7], "optB88-vdW": [-3.57, 0.0, 3.8, 3.7, 3.7], "RPBE": [-2.13, 0.0, 3.8, 3.7, 3.7]}, {"step": "MoF5* → MoF4* + F*", "rev-vdW-DF2": [-0.61, 0.46, 8.6, 9.4, 10.0], "r²SCAN+rVV10": [-0.61, 0.39, 9.3, 10.0, 10.5], "optB88-vdW": [-0.63, 0.42, 9.0, 9.8, 10.3], "RPBE": [-0.63, 0.36, 9.6, 10.3, 10.8], "bonds_at_the_saddle": "Mo–F 2.90 Å", "log10_prefactor": 13.4}, {"step": "5/7 MoSi2(s) → 1/7 Mo5Si3(s) + Si*", "times": "0.21", "reaction_energy_eV": {"rev-vdW-DF2": 0.23, "r²SCAN+rVV10": 0.28, "optB88-vdW": 0.11, "RPBE": 0.3}}, {"step": "3/4 Mo5Si3(s) → 5/4 Mo3Si(s) + Si*", "times": "0.04", "reaction_energy_eV": {"rev-vdW-DF2": 0.4, "r²SCAN+rVV10": 0.45, "optB88-vdW": 0.32, "RPBE": 0.5}}, {"step": "Si* + F* → SiF*", "times": "1/4", "rev-vdW-DF2": [-0.13, 0.6, 6.3, 7.4, 8.2], "r²SCAN+rVV10": [-0.19, 0.7, 5.4, 6.6, 7.5], "optB88-vdW": [-0.09, 0.6, 6.3, 7.4, 8.2], "RPBE": [-0.23, 0.64, 6.0, 7.2, 8.0], "bonds_at_the_saddle": "F–Si 2.33 Å", "log10_prefactor": 12.8}, {"step": "SiF* + F* → SiF2*", "times": "1/4", "rev-vdW-DF2": [-0.43, 0.47, 7.4, 8.3, 8.9], "r²SCAN+rVV10": [-0.4, 0.47, 7.4, 8.3, 8.9], "optB88-vdW": [-0.44, 0.47, 7.4, 8.2, 8.9], "RPBE": [-0.47, 0.52, 6.8, 7.8, 8.5], "bonds_at_the_saddle": "Si–F 2.37 Å", "log10_prefactor": 12.4}, {"step": "SiF2* + F* → SiF3*", "times": "1/4", "rev-vdW-DF2": [-0.62, 0.08, 11.4, 11.6, 11.7], "r²SCAN+rVV10": [-0.75, 0.05, 11.8, 11.9, 12.0], "optB88-vdW": [-0.65, 0.08, 11.5, 11.7, 11.7], "RPBE": [-0.69, 0.13, 10.9, 11.2, 11.4], "bonds_at_the_saddle": "F–Si 2.81 Å", "log10_prefactor": 12.3}, {"step": "SiF3* + F* → SiF4*", "times": "1/4", "note": "Its top is the highest of several saddles.", "rev-vdW-DF2": [0.52, 0.98, 2.0, 3.8, 5.1], "r²SCAN+rVV10": [0.33, 0.92, 2.5, 4.2, 5.5], "optB88-vdW": [0.52, 1.0, 1.8, 3.6, 4.9], "RPBE": [0.37, 1.18, -0.2, 2.0, 3.6], "bonds_at_the_saddle": "F–Si 2.31 Å", "log10_prefactor": 12.4}, {"step": "SiF4* → SiF4(g)", "times": "1/4", "rev-vdW-DF2": [0.28, 0.28, 12.5, 12.8, 13.0], "r²SCAN+rVV10": [0.38, 0.38, 11.4, 11.9, 12.2], "optB88-vdW": [0.35, 0.35, 11.7, 12.1, 12.4], "RPBE": [-0.14, 0.0, 13.0, 13.1, 13.1], "log10_prefactor": 15.2}]}, {"dose": "SiHCl3", "sum": "1/20 Mo3Si(s) + MoF4* + 13 SiHCl3(g) → 23/20 MoSi2(s) + 27/4 SiCl4(g) + 4 SiCl3F(g) + 13/2 H2(g)", "steps": [{"step": "SiHCl3(g) → SiHCl3*", "times": "13", "rev-vdW-DF2": [-1.82, 0.0, 4.8, 4.8, 4.8], "r²SCAN+rVV10": [-1.82, 0.0, 4.8, 4.8, 4.8], "optB88-vdW": [-1.77, 0.0, 4.8, 4.8, 4.8], "RPBE": [-0.67, 0.0, 4.8, 4.8, 4.8]}, {"step": "SiHCl3* → SiCl3* + H*", "times": "13", "rev-vdW-DF2": [0.02, 0.16, 10.7, 11.0, 11.1], "r²SCAN+rVV10": [0.17, 0.23, 10.0, 10.4, 10.6], "optB88-vdW": [0.01, 0.16, 10.7, 10.9, 11.1], "RPBE": [0.16, 0.21, 10.2, 10.5, 10.8], "bonds_at_the_saddle": "Si–H 2.70 Å", "log10_prefactor": 12.3}, {"step": "MoF4* → MoF3* + F*", "rev-vdW-DF2": [0.12, 0.84, 3.8, 5.4, 6.5], "r²SCAN+rVV10": [-0.02, 0.72, 5.1, 6.5, 7.4], "optB88-vdW": [0.1, 0.83, 4.0, 5.5, 6.6], "RPBE": [0.0, 0.77, 4.6, 6.0, 7.0], "bonds_at_the_saddle": "Mo–F 2.34 Å", "log10_prefactor": 12.8}, {"step": "SiCl3* → SiCl2* + Cl*", "times": "25/4", "rev-vdW-DF2": [-0.19, 0.05, 12.5, 12.6, 12.7], "r²SCAN+rVV10": [-0.36, 0.0, 13.0, 13.0, 13.0], "optB88-vdW": [-0.2, 0.01, 12.9, 12.9, 13.0], "RPBE": [-0.32, 0.0, 13.0, 13.1, 13.1], "bonds_at_the_saddle": "Si–Cl 2.83 Å", "log10_prefactor": 13.0}, {"step": "MoF3* → MoF2* + F*", "rev-vdW-DF2": [0.12, 0.72, 4.9, 6.3, 7.2], "r²SCAN+rVV10": [0.26, 0.88, 3.2, 4.8, 5.9], "optB88-vdW": [0.11, 0.72, 4.9, 6.2, 7.2], "RPBE": [0.19, 0.74, 4.7, 6.1, 7.0], "bonds_at_the_saddle": "Mo–F 3.03 Å", "log10_prefactor": 12.6}, {"step": "SiCl2* → SiCl* + Cl*", "times": "9/4", "rev-vdW-DF2": [-0.3, 0.13, 11.4, 11.7, 11.8], "r²SCAN+rVV10": [-0.27, 0.17, 11.0, 11.3, 11.5], "optB88-vdW": [-0.32, 0.12, 11.5, 11.7, 11.9], "RPBE": [-0.35, 0.15, 11.2, 11.5, 11.7], "bonds_at_the_saddle": "Cl–Si 2.73 Å", "log10_prefactor": 12.8}, {"step": "MoF2* → MoF* + F*", "rev-vdW-DF2": [0.3, 0.76, 5.0, 6.4, 7.4], "r²SCAN+rVV10": [0.55, 1.03, 2.1, 4.0, 5.3], "optB88-vdW": [0.28, 0.74, 5.1, 6.5, 7.5], "RPBE": [0.07, 0.56, 7.1, 8.2, 8.9], "bonds_at_the_saddle": "Mo–F 4.05 Å", "log10_prefactor": 13.1}, {"step": "SiCl* → Cl* + Si*", "times": "9/4", "rev-vdW-DF2": [-0.42, 0.04, 11.9, 12.0, 12.0], "r²SCAN+rVV10": [-0.35, 0.18, 10.4, 10.7, 11.0], "optB88-vdW": [-0.45, 0.02, 12.1, 12.1, 12.2], "RPBE": [-0.19, 0.29, 9.3, 9.8, 10.2], "bonds_at_the_saddle": "Si–Cl 2.66 Å", "log10_prefactor": 12.3}, {"step": "SiCl3* + Cl* → SiCl4*", "times": "27/4", "rev-vdW-DF2": [0.46, 0.75, 4.3, 5.7, 6.7], "r²SCAN+rVV10": [0.47, 0.72, 4.6, 5.9, 6.9], "optB88-vdW": [0.45, 0.73, 4.5, 5.9, 6.9], "RPBE": [0.51, 0.75, 4.3, 5.7, 6.7], "bonds_at_the_saddle": "Si–Cl 4.05 Å", "log10_prefactor": 12.3}, {"step": "SiCl4* → SiCl4(g)", "times": "27/4", "rev-vdW-DF2": [1.82, 1.82, -3.1, 0.2, 2.4], "r²SCAN+rVV10": [1.62, 1.62, -0.9, 1.9, 3.9], "optB88-vdW": [1.85, 1.85, -3.3, -0.1, 2.2], "RPBE": [0.37, 0.37, 12.5, 13.0, 13.1], "log10_prefactor": 16.2}, {"step": "1/5 Mo3Si(s) + Si* → 3/5 MoSi2(s)", "times": "1/4", "reaction_energy_eV": {"rev-vdW-DF2": -0.26, "r²SCAN+rVV10": -0.3, "optB88-vdW": -0.15, "RPBE": -0.34}}, {"step": "MoF* → Mo* + F*", "rev-vdW-DF2": [0.8, 0.97, 2.1, 3.9, 5.2], "r²SCAN+rVV10": [0.88, 1.09, 0.9, 2.9, 4.3], "optB88-vdW": [0.79, 0.92, 2.7, 4.4, 5.6], "RPBE": [0.95, 1.14, 0.3, 2.4, 3.9], "bonds_at_the_saddle": "Mo–F 2.12 Å", "log10_prefactor": 12.5}, {"step": "SiCl2* + F* → SiCl2F*", "times": "4", "note": "Its lowest proposed path had no saddle. Any further barrier is the height of a pose on that path over the lowest one.", "rev-vdW-DF2": [-0.56, 0.19, 11.1, 11.6, 11.9], "r²SCAN+rVV10": [-0.43, 0.29, 10.1, 10.7, 11.1], "optB88-vdW": [-0.55, 0.12, 11.9, 12.2, 12.4], "RPBE": [-0.33, 0.07, 12.4, 12.6, 12.8], "log10_prefactor": 13.3}, {"step": "SiCl2F* + Cl* → SiCl3F*", "times": "4", "rev-vdW-DF2": [0.37, 0.76, 4.1, 5.5, 6.5], "r²SCAN+rVV10": [0.34, 0.8, 3.7, 5.2, 6.2], "optB88-vdW": [0.36, 0.78, 3.9, 5.4, 6.4], "RPBE": [0.41, 0.79, 3.8, 5.3, 6.3], "bonds_at_the_saddle": "Si–Cl 3.65 Å", "log10_prefactor": 12.2}, {"step": "SiCl3F* → SiCl3F(g)", "times": "4", "rev-vdW-DF2": [1.79, 1.79, -1.9, 1.2, 3.4], "r²SCAN+rVV10": [1.64, 1.64, -0.3, 2.6, 4.5], "optB88-vdW": [1.81, 1.81, -2.2, 1.0, 3.2], "RPBE": [0.39, 0.39, 13.0, 13.1, 13.1], "log10_prefactor": 16.9}, {"step": "2 H* → H2*", "times": "13/2", "rev-vdW-DF2": [-0.14, 0.15, 11.0, 11.3, 11.5], "r²SCAN+rVV10": [-0.21, 0.1, 11.5, 11.7, 11.8], "optB88-vdW": [-0.1, 0.22, 10.3, 10.7, 11.0], "RPBE": [-0.2, 0.11, 11.4, 11.6, 11.8], "bonds_at_the_saddle": "H–H 1.38 Å", "log10_prefactor": 12.6}, {"step": "H2* → H2(g)", "times": "13/2", "rev-vdW-DF2": [0.61, 0.61, 8.6, 9.6, 10.3], "r²SCAN+rVV10": [0.69, 0.69, 7.7, 8.9, 9.7], "optB88-vdW": [0.55, 0.55, 9.3, 10.1, 10.7], "RPBE": [0.38, 0.38, 11.1, 11.6, 12.0], "log10_prefactor": 15.0}, {"step": "Mo* → Mo(s)", "reaction_energy_eV": {"rev-vdW-DF2": -1.89, "r²SCAN+rVV10": -2.04, "optB88-vdW": -1.8, "RPBE": -1.8}}, {"step": "1/2 Mo(s) + Si* → 1/2 MoSi2(s)", "times": "2", "reaction_energy_eV": {"rev-vdW-DF2": -0.36, "r²SCAN+rVV10": -0.43, "optB88-vdW": -0.25, "RPBE": -0.44}}]}]}, "competing_reactions": {"fastest_steps_of_each_reactant_and_ligand": {"MoF5*": [{"step": "MoF5* → MoF4* + F*", "values": "as above"}, {"step": "MoF5* + SiCl3* → MoF4* + SiCl3F*", "rev-vdW-DF2": [-0.99, 0.83, 4.6, 6.2, 7.2], "r²SCAN+rVV10": [-1.06, 0.65, 6.5, 7.7, 8.6], "optB88-vdW": [-1.02, 0.74, 5.6, 6.9, 7.9], "RPBE": [-0.87, 0.67, 6.3, 7.6, 8.4], "bonds_at_the_saddle": "Mo–F 3.02 Å, F–Si 3.64 Å", "log10_prefactor": 13.5}, {"step": "MoF5* + Si* → MoF4* + SiF*", "rev-vdW-DF2": [-0.74, 0.9, 3.0, 4.5], "r²SCAN+rVV10": [-0.8, 1.33, -1.1, 1.4, 3.1], "optB88-vdW": [-0.72, 1.14, 1.0, 3.1, 4.6], "RPBE": [-0.86, 1.31, -0.9, 1.6, 3.3], "bonds_at_the_saddle": "Mo–F 1.99 Å, F–Si 2.37 Å", "log10_prefactor": 13.1}, {"step": "MoF5* → MoF5(g)", "rev-vdW-DF2": [3.5, 3.5, -17.8, -11.4, -7.0], "r²SCAN+rVV10": [3.69, 3.69, -19.8, -13.1, -8.4], "optB88-vdW": [3.57, 3.57, -18.5, -12.1, -7.5], "RPBE": [2.13, 2.13, -3.1, 0.7, 3.3], "log10_prefactor": 19.3}], "SiHCl3*": [{"step": "SiHCl3* → SiHCl2* + Cl*", "rev-vdW-DF2": [-0.27, 0.19, 10.8, 11.1, 11.4], "r²SCAN+rVV10": [-0.12, 0.21, 10.5, 10.9, 11.2], "optB88-vdW": [-0.31, 0.18, 10.9, 11.3, 11.5], "RPBE": [-0.05, 0.2, 10.7, 11.1, 11.3], "bonds_at_the_saddle": "Cl–Si 3.35 Å", "log10_prefactor": 12.8}, {"step": "SiHCl3* → SiCl3* + H*", "values": "as above"}, {"step": "SiHCl3* → SiHCl3(g)", "rev-vdW-DF2": [1.82, 1.82, -2.5, 0.8, 3.0], "r²SCAN+rVV10": [1.82, 1.82, -2.5, 0.8, 3.1], "optB88-vdW": [1.77, 1.77, -1.9, 1.2, 3.4], "RPBE": [0.67, 0.67, 9.8, 10.9, 11.7], "log10_prefactor": 16.8}], "H2*": [{"step": "H2* → 2 H*", "rev-vdW-DF2": [0.14, 0.29, 10.7, 11.1, 11.4], "r²SCAN+rVV10": [0.21, 0.31, 10.4, 10.9, 11.2], "optB88-vdW": [0.1, 0.32, 10.4, 10.8, 11.2], "RPBE": [0.2, 0.31, 10.5, 10.9, 11.2], "bonds_at_the_saddle": "H–H 1.38 Å", "log10_prefactor": 13.6}, {"step": "H2* → H2(g)", "values": "as above"}, {"step": "H2* + F* → HF* + H*", "rev-vdW-DF2": [1.07, 1.12, 0.7, 2.7, 4.0], "r²SCAN+rVV10": [1.1, 1.21, -0.3, 1.9, 3.4], "optB88-vdW": [1.1, 0.3, 2.3, 3.8], "RPBE": [1.01, 1.07, 1.2, 3.1, 4.4], "bonds_at_the_saddle": "H–H 1.16 Å, H–F 1.10 Å", "log10_prefactor": 12.5}]}, "the_precursor_alone": {"about": "One dose and purge of the precursor on the clean face at 400 °C, in rev-vdW-DF2's simulation.", "gases_given_off_less_taken_up_per_nm2": {"MoF5(g)": -3000, "MoF4(g)": 1500, "MoF6(g)": 1500, "SiF4(g)": 10, "MoF3(g)": 0.027}, "left_on_each_nm2": {"MoF4*": 3.4, "F*": 0.43, "MoF3*": 0.074}, "doubt": "For its gases to leave at 400 °C, the model's crowding has to weaken their binding: MoF4's by at least 1.3 eV. On a real face they may stay, or react in another way.", "one_of_its_routes": "MoF5(g) → 1/2 MoF6(g) + 1/2 MoF4(g)", "steps": [{"step": "MoF5(g) → MoF5*", "values": "as above"}, {"step": "MoF5* → MoF4* + F*", "times": "1/2", "values": "as above"}, {"step": "MoF5* + F* → MoF6*", "times": "1/2", "note": "Its top is the highest of several saddles.", "rev-vdW-DF2": [1.81, 1.98, -7.5, -3.8, -1.2], "r²SCAN+rVV10": [1.55, 1.86, -6.2, -2.7, -0.3], "optB88-vdW": [1.68, 1.89, -6.4, -2.9, -0.5], "RPBE": [1.33, 1.75, -5.0, -1.7, 0.6], "bonds_at_the_saddle": "Mo–F 2.13 Å", "log10_prefactor": 13.7}, {"step": "MoF6* → MoF6(g)", "times": "1/2", "rev-vdW-DF2": [1.93, 1.93, -4.7, -1.2, 1.2], "r²SCAN+rVV10": [2.55, 2.55, -11.3, -6.7, -3.5], "optB88-vdW": [2.2, 2.2, -7.5, -3.6, -0.9], "RPBE": [1.13, 1.13, 3.9, 5.8, 7.1], "log10_prefactor": 15.8}, {"step": "MoF4* → MoF4(g)", "times": "1/2", "rev-vdW-DF2": [4.05, 4.05, -23.3, -15.9, -10.8], "r²SCAN+rVV10": [4.04, 4.04, -23.2, -15.9, -10.7], "optB88-vdW": [4.06, 4.06, -23.4, -16.1, -10.9], "RPBE": [2.6, 2.6, -7.8, -3.2, 0.1], "log10_prefactor": 19.7}]}, "by_thermodynamics": {"about": "Each reactant's most favourable overall reaction by itself or with the film, whatever its rate, among the calculated solids and this network's gases, by rev-vdW-DF2's free energy at 300 °C.", "MoF5": {"reaction": "1.321 MoSi2(s) + MoF5(g) → 0.4643 Mo5Si3(s) + 5/4 SiF4(g)", "electronic energy, and free energy at 200, 300 and 400 °C with each gas at 1 bar, in eV": {"rev-vdW-DF2": [-5.12, -5.05, -5.04, -5.03], "r²SCAN+rVV10": [-5.42, -5.34, -5.33, -5.32], "optB88-vdW": [-5.24, -5.17, -5.16, -5.15], "RPBE": [-4.7, -4.63, -4.62, -4.61]}, "agreement": "The functionals agree on the sign at 300 °C, where they differ by up to 0.71 eV, or 14% of its mean size."}, "SiHCl3": {"reaction": "SiHCl3(g) → 1/4 Si(s) + 3/4 SiCl4(g) + 1/2 H2(g)", "electronic energy, and free energy at 200, 300 and 400 °C with each gas at 1 bar, in eV": {"rev-vdW-DF2": [-0.01, -0.08, -0.09, -0.1], "r²SCAN+rVV10": [0.0, -0.07, -0.08, -0.09], "optB88-vdW": [0.0, -0.06, -0.07, -0.09], "RPBE": [0.08, 0.01, 0.0, -0.01]}, "agreement": "The functionals disagree on the sign at 300 °C, where they differ by up to 0.09 eV."}, "H2": "none"}, "decomposition_in_the_gas": {"method": "Single points in Gaussian bases in our DFT code, on PBE0-D3(BJ) structures, for the single steps that a search with the learned potential OrbMol-v2 found likeliest. Saddles have transition-state theory's rates, and bonds that break without one a ceiling, from rejoining at every collision. The rates are for 10 Pa of the vapour in 100 Pa of N2, and are forward ones alone, so less is lost where the products rejoin. Surfaces, chains and routes of several steps aren't counted, and can be far faster. Against 5 measured rates of silanes' and aluminium alkyls' eliminations at high pressure, the rates were off by a mean factor of 18.1 in ωB97M-V, 19.8 in PBE0-D3(BJ) and 86.0 in r²SCAN-D4. As free-energy barriers, in ωB97M-V, 8 differences between them of over 0.2 eV (0.68 on average) were 29% off, and 100% had the right sign. So ωB97M-V missed our pass mark (tenfold, with differences under 50% off and 85% right in sign). No transition metal's rate was checked, nor the slowing at low pressure. These rates aren't in the simulation.", "MoF5": {"fastest_at_400_°C": "MoF5 → MoF4 + F", "log10 of a ceiling on the calculated channels' forward rate per second at 200, 300 and 400 °C": {"ωB97M-V": [-25.5, -18.1, -12.9], "PBE0-D3(BJ)": [-25.1, -17.8, -12.7], "r²SCAN-D4": [-29.7, -21.5, -15.8], "ωB97M(2)": [-26.7, -18.9, -13.6], "CCSD(T)": [-25.3, -17.9, -12.8]}, "notes_on_the_results": {"doubts": ["The splitting of Mo2F10 or Mo3F15 isn't counted as decomposition. In ωB97M-V, 0.483% of the formula units in 10 Pa are single MoF5 at 100 °C, and 100% at 400 °C. The total lacks their reactions with each other, and the oligomers' own channels."]}}, "SiHCl3": {"fastest_at_400_°C": "SiHCl3 → SiCl2 + HCl", "log10 of the calculated channels' forward rate per second at 200, 300 and 400 °C": {"ωB97M-V": [-18.0, -12.5, -8.6], "PBE0-D3(BJ)": [-16.2, -11.0, -7.4], "r²SCAN-D4": [-15.6, -10.5, -7.0], "ωB97M(2)": [-18.8, -13.1, -9.2], "CCSD(T)": [-18.4, -12.8, -8.9]}}, "H2": {"fastest_at_400_°C": "H2 → 2 H", "log10 of a ceiling on the calculated channels' forward rate per second at 200, 300 and 400 °C": {"ωB97M-V": [-39.8, -31.6, -25.8], "PBE0-D3(BJ)": [-38.0, -30.1, -24.5], "r²SCAN-D4": [-39.4, -31.3, -25.6], "ωB97M(2)": [-39.8, -31.6, -25.8], "CCSD(T)": [-40.2, -31.9, -26.1]}}}}, "simulated_growth": {"about": "Simulated every 25 °C. Growth is the metal's atoms a nm² in the last cycle, and counts from 0.15. It's unlimited, as in chemical vapour deposition, if it's over 30 or if a dose of the precursor by itself still deposits over a quarter as much after 200 to 1,900 s of it, on the shared steps, which lack any traps or routes that this cycle's add. That deposit may then still be changing, by tenfold or more. What one reactant deposits otherwise is named at about that share, and etching is a net loss of the metal. Such rates assume an endless supply of gas. Self-limited growth needn't be saturated, since the cycle may clear the residues that stop a reactant by itself. A window is where growth is self-limited, the metal's share of the deposit is within 9 at.% of the film's, the precursor doesn't go on depositing with its residues, and no foreign solid is named. One is named only if it's favoured at the end of every dose (in unlimited growth, of the precursor's), among the elements and the incomplete set of compounds, nearly all binary, that were calculated. The face also has to hold over one atom a nm² of each of its foreign elements, even if only in whole ligands, so a solid may be favoured within a window too. Of several, the one that gains most for each of its atoms is named, though another may be more stable. Where the cycles swing, and no solid passes that test in all of them, one that passes it in over half of them is named. All four functionals put every checked deposition from a halide, a carbonyl or RuO4 too far uphill, by about half of its enthalpy's mean size, so a lack of growth, or etching, may be false even where they agree.", "doubt": "Any metal from the precursor by itself grows at this compound face's rates, though it would soon cover the face, so such growth may be false. MoF3 or MoF4 leaves as fast as its vapour pressure in the model allows at 100 to 175 °C in rev-vdW-DF2; 200 to 325 and 475 °C in r²SCAN+rVV10; 150 to 250 °C in optB88-vdW. That rate is an upper bound, and the pressure can be several powers of ten off, so any etching, onset or end of growth there is unsure. Up to 400 °C the film is etched as MoCl4 in only some functionals (375 to 400 °C in RPBE), so that may be their error. In rev-vdW-DF2 at 175 to 400 °C a dose converts or removes nearly all of the main solid in the one layer within reach, so with a deeper reach it might go on.", "rev-vdW-DF2": {"outcomes": {"175 to 625 °C": "self-limited growth; a dose converts or removes nearly all of the main solid within reach, so the amounts may depend on that assumed depth", "650 °C": "etching; a dose converts or removes nearly all of the main solid within reach, so the amounts may depend on that assumed depth"}, "°C": [100, 150, 200, 250, 300, 350, 400], "Mo in a cycle": [4.2, 4.4, 3.8, 3.8, 4.9, 6.3, 11], "Si in a cycle": [8.4, 8.8, 7.6, 7.5, 9.8, 13, 22], "Mo from the precursor alone": [0, 0, 0, 0, 0.0084, 0.034, 0.12]}, "r²SCAN+rVV10": {"outcomes": {"50 to 75 °C": "no growth of MoSi2", "275 to 650 °C": "self-limited growth; a dose converts or removes nearly all of the main solid within reach, so the amounts may depend on that assumed depth"}, "°C": [100, 150, 200, 250, 300, 350, 400], "Mo in a cycle": [0.42, 2.0, 4.6, 6.1, 4.9, 4.0, 4.2], "Si in a cycle": [0.84, 3.8, 9.1, 12, 9.7, 7.9, 8.4], "Mo from the precursor alone": [0, 0, 0, 0, 0, 0, 0], "still_changing_in_the_last_cycle": "125 to 150 °C", "at_75_°C_where_the_cycles_give_no_growth": {"left_on_each_nm2": {"Si*": 8.5, "MoF2*": 2.7, "SiCl*": 2.0, "MoF*": 1.9}, "most_limiting_step": "MoF* → Mo* + F*, in the dose and purge of SiHCl3. Its barrier on the bare face is 1.09 eV. Made ten times faster both ways, it raises the growth a few cycles later from 0.04 to 0.14, the most of 21 tried that pile up no residue. Over the last 20 of 200 more cycles the mean growth is 0.14 with that haste, and 0.04 without. It makes a bare adatom, which real growth may not need."}}, "optB88-vdW": {"outcomes": {"225 to 575 °C": "self-limited growth; a dose converts or removes nearly all of the main solid within reach, so the amounts may depend on that assumed depth", "600 to 650 °C": "etching; a dose converts or removes nearly all of the main solid within reach, so the amounts may depend on that assumed depth"}, "°C": [100, 150, 200, 250, 300, 350, 400], "Mo in a cycle": [4.2, 4.5, 6.3, 5.8, 6.0, 6.9, 13], "Si in a cycle": [8.5, 9.0, 13, 12, 12, 14, 27], "Mo from the precursor alone": [0, 0.014, 0, 0, 0.017, 0.046, 0.14]}, "RPBE": {"outcomes": {"50 °C": "no growth of MoSi2; a dose converts or removes nearly all of the main solid within reach, so the amounts may depend on that assumed depth", "75 to 100 °C": "no growth of MoSi2", "125 to 150 °C": "self-limited growth; a dose converts or removes nearly all of the main solid within reach, so the amounts may depend on that assumed depth", "175 to 275 °C": "no growth of MoSi2", "300 to 350 °C": "no growth of MoSi2; a dose converts or removes nearly all of the main solid within reach, so the amounts may depend on that assumed depth", "375 to 650 °C": "etching; a dose converts or removes nearly all of the main solid within reach, so the amounts may depend on that assumed depth"}, "°C": [100, 150, 200, 250, 300, 350, 400], "Mo in a cycle": [0, 1.1, 0, 0, 0, 0.095, -0.6], "Si in a cycle": [0, 2.2, 0, 0, 0.0083, 0.17, -1.2], "Mo from the precursor alone": [0, 0, 0, 0, 0, 0, -0.015], "still_changing_in_the_last_cycle": "175 °C", "where_the_layer_swings_from_cycle_to_cycle_so_that_the_last_ones'_mean_is_given": "50 °C", "at_100_°C_where_the_cycles_give_no_growth": {"left_on_each_nm2": {"Cl*": 4.9, "MoF4*": 3.0, "F*": 0.63, "MoCl4*": 0.088}}}, "rev-vdW-DF2, if every adsorbate crowds every other": {"50 to 175 °C": "no growth of MoSi2", "300 to 625 °C": "self-limited growth; a dose converts or removes nearly all of the main solid within reach, so the amounts may depend on that assumed depth", "650 °C": "etching; a dose converts or removes nearly all of the main solid within reach, so the amounts may depend on that assumed depth"}, "rev-vdW-DF2, if a metal atom can join or leave the film with one halogen, as at a kink": {"175 to 325 °C": "self-limited growth; a dose converts or removes nearly all of the main solid within reach, so the amounts may depend on that assumed depth", "350 to 400 °C": "unlimited growth; a dose converts or removes nearly all of the main solid within reach, so the amounts may depend on that assumed depth", "425 to 550 °C": "unlimited growth", "575 to 650 °C": "etching; a dose converts or removes nearly all of the main solid within reach, so the amounts may depend on that assumed depth"}}, "one_simulated_cycle": {"about": "Cycle 3 of rev-vdW-DF2's simulation at 225 °C, on each nm². Only the largest amounts are given.", "doses": [{"dose": "MoF5", "gases_given_off_less_taken_up": {"MoF5(g)": -380, "MoF4(g)": 230, "MoF6(g)": 150, "SiF4(g)": 19, "SiF2(g)": 2.3, "[MoF5]2(g)": -0.054}, "left_after_its_purge": {"MoF4*": 3.3, "MoF3*": 0.44}, "change_in_solids": {"MoSi2(s)": -5.0, "Mo(s)": 1.4, "Mo3Si(s)": 1.2}}, {"dose": "SiHCl3", "gases_given_off_less_taken_up": {"SiHCl3(g)": -1000, "SiCl4(g)": 540, "H2(g)": 520, "SiCl2(g)": 450, "SiCl3F(g)": 8.0, "SiHF3(g)": 2.2, "SiH2Cl2(g)": 0.31}, "left_after_its_purge": {"Si*": 12, "SiCl*": 0.57, "Cl*": 0.24}, "change_in_solids": {"MoSi2(s)": 8.8, "Mo(s)": -1.4, "Mo3Si(s)": -1.2}}, {"dose": "H2", "gases_given_off_less_taken_up": {"HCl(g)": 0.78, "H2(g)": -0.39}, "left_after_its_purge": {"Si*": 12}, "change_in_solids": {}}]}, "simulated_window_up_to_400_°C": {"rev-vdW-DF2": "50 to 400 °C", "r²SCAN+rVV10": "100 to 400 °C", "optB88-vdW": "50 to 400 °C", "RPBE": "125 to 150 °C", "agreement": "All have one, and share 125 to 150 °C.", "rev-vdW-DF2, if every adsorbate crowds every other": "200 to 400 °C", "rev-vdW-DF2, if a metal atom can join or leave the film with one halogen, as at a kink": "50 to 325 °C"}}